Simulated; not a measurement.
{"formula": "Li8SiO6", "space_group": "P6_3cm", "property": "Bader charges", "method": {"name": "r²SCAN, with Bader's analysis of the density", "program": "our DFT code", "known_error": "In our tests on over 100 crystals, our DFT code's and VASP's mean charges of an element differed by 0.01 e in the median, and by about 0.3 e at most, in perchlorates, where our DFT code's match a calculation with all the electrons."}, "notes": ["A Bader charge is not an oxidation state: in a salt it's usually smaller, and in an alloy it also counts how the atoms share the space.", "Our own script averages the atoms' charges, and gives any maximum of the density on a bond between two like atoms of a non-metal or metalloid to those atoms.", "The remaining notes are on the crystal's structure and ground state.", "The gap in r²SCAN is typically 20 to 30% too narrow, by our tests."], "structure": {"cell": {"a": 5.389, "c": 10.572}, "sites": [["Li", "4b", "1/3", "2/3", 0], ["Li", "6c", 0.3087, 0, 0.1416], ["Li", "6c", 0.3931, 0, 0.7822], ["Si", "2a", 0, 0, 0.4122], ["O", "2a", 0, 0, 0.2545], ["O", "4b", "1/3", "2/3", 0.1921], ["O", "6c", 0.2887, 0, 0.9587]], "relaxed_in": "r²SCAN", "starting_structure": "a measured one from the Crystallography Open Database"}, "values": {"mean_charges_e": {"Li": 0.88, "Si": 3.29, "O": -1.72}, "mean_basin_volumes_Å3": {"Li": 2.9, "Si": 2.8, "O": 17.8}}, "ground_state": {"method": "r²SCAN", "program": "our DFT code", "energy_above_hull_meV_per_atom": 0, "magnetic_order": "none"}, "run_times": {"this_property": ["Our DFT code, r²SCAN single point with Bader charges (30 atoms, 196 k-points): 43 s on 4 vCPUs (AMD EPYC)."]}}